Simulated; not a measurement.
{"formula": "La4SiAs2S", "space_group": "P2/m", "property": "optical response and colour of a metal", "method": {"name": "r²SCAN+rVV10", "program": "dft", "known_error": "In our tests on 21 metals, its reflectance near 633 nm missed the measured one by 4 percentage points in the median, but by 19 to 28 in copper, TiN and AuAl₂, and in an earlier test by 38 in VN."}, "notes": ["The spectrum is that of independent particles, without local fields or spin–orbit coupling. The free electrons' damping isn't calculated, but taken as 0.1 eV. The transitions between bands are smeared by 0.1 eV, and their lifetimes, which would smooth peaks and dips, are left out.", "A reflectance is a flat surface's at normal incidence, and the colour is that of its mirror reflection in daylight. They and ε are means over polarisations. The film is free-standing and has that mean ε, and the sunlight is AM1.5G. The sphere is far smaller than the wavelength, and a value for a range is a mean over photon energy. The dip is the lowest clear local minimum from 390 to 750 nm, and its place is only rough.", "r²SCAN+rVV10 misplaces the f levels of La, so the transitions from or to them are unreliable.", "The lowest plasmon is taken as the first energy at which ε₁ rises through zero with an ε₂ under 2, or under 5 if that zero is sharp. The strongest peak of energy loss can lie far higher. Over 8 eV ε₁ often grazes zero, so the plasmon can be many eV wide, and another zero could have counted. Its energy hasn't been tested against measurement."], "values": {"unscreened_plasma_energy_of_free_electrons_eV": 1.58, "least_unscreened_plasma_energy_over_polarisations_eV": 1.37, "polarisation_of_plasmon_and_onset": "in the direction in which the crystal conducts best", "lowest_plasmon_eV": 12.46, "interband_onset_eV": null, "reflectance_percent": {"450 nm": 32, "550 nm": 28, "633 nm": 32, "650 nm": 33}, "permittivity_at_633_nm": {"ε1": 5.2, "ε2": 8.0}, "dip_in_reflectance": {"wavelength_nm": 540, "reflectance_percent": 28}, "interband_ε2": {"0.5 eV": 24, "0.75 eV": 19, "1 eV": 12, "1.25 eV": 10, "1.5 eV": 9.1, "2 eV": 7.8, "3 eV": 7.4, "5 eV": 7.4}, "colour_CIELAB": {"L*": 61, "a*": 4, "b*": -3, "C*": 5}, "sunlight_absorbed_by_an_opaque_piece_percent": 65, "daylight_through_a_10_nm_film_percent": 51, "width_of_hyperbolic_range_eV": 0.0, "absorption_of_a_small_sphere_in_water_um2_per_um3": {"400 to 700 nm": 13, "700 to 1350 nm": 7.9}, "mean_interband_ε2_from_800_to_2500_nm": 14}, "structure": {"cell": {"a": 7.495, "b": 4.322, "c": 7.503, "beta": 109.38}, "sites": [["La", "2m", 0.2477, 0, 0.7504], ["La", "2n", 0.2502, 0.5, 0.249], ["Si", "1a", 0, 0, 0], ["As", "1f", 0, 0.5, 0.5], ["As", "1g", 0.5, 0, 0.5], ["S", "1e", 0.5, 0.5, 0]], "relaxed_in": "r²SCAN+rVV10", "starting_structure": "a calculated one from the Alexandria database"}, "ground_state": {"method": "r²SCAN+rVV10", "program": "dft", "energy_above_hull_meV_per_atom": 46, "magnetic_order": "none"}, "notes_on_the_results": {"notes": ["The free electrons' plasma energy is 1.58 eV (1.8 along b, 1.6 at 28° from c and 1.4 at 48° from a). The plasmon is given for light polarised in the direction in which the crystal conducts best. That polarisation's ε₁ first rises through zero at 0.29 eV, but with an ε₂ of 29 that is too damped to count as a plasmon. The lowest zero that is sharp, or has little loss, is the plasmon at 12.46 eV.", "Up to 8 eV, the mean ε₂ of the transitions between bands has local peaks of 24 at 0.5 eV and 9.0 at 4.1 eV. For light polarised in the direction in which the crystal conducts best, the ε₂ of the transitions between bands is already over 1 at 0.3 eV, the lowest energy that is looked at, so no onset is given. A clear window, in which it stays under 1 just above the plasmon, is looked for only where the plasmon lies under 5 eV.", "The absorption of a small sphere of it in water has no strong, clear peak between 0.5 and 5 eV, but rises to 45 μm² per μm³ by 5 eV. The sphere's plasmon needs ε₁ near −3.5 and a small ε₂.", "From 6.10 eV to 6.40 eV, ε₁ is negative for one polarisation and positive for another. But to count as hyperbolic it has to be larger in size than ε₂ in both, and no such range is 0.05 eV wide. Within that stretch it comes nearest at 6.24 eV, where ε is −0.69 + 7.7i at 51° from a and 0.69 + 7.8i along b."]}, "run_times": {"this_property": ["r²SCAN+rVV10 single point with independent-particle optics (8 atoms, 250 k-points, 154 bands, k·p interpolation between the k-points): 47 s on 16 vCPUs (AMD EPYC)."]}}